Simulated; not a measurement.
{"formula": "LiTl2MgCl5", "space_group": "Cmc2_1", "property": "Bader charges", "method": {"name": "r²SCAN+rVV10, with Bader's analysis of the density", "program": "our DFT code", "known_error": "In our tests on over 100 crystals, our DFT code's and VASP's mean charges of an element differed by 0.01 e in the median, and by about 0.3 e at most, in perchlorates, where our DFT code's match a calculation with all the electrons."}, "notes": ["Sites are numbered by element in the order of the structure's list, and are given only where an element's atoms differ by 0.05 e or more.", "A Bader charge is not an oxidation state: in a salt it's usually smaller, and in an alloy it also counts how the atoms share the space.", "Our own script averages the atoms' charges, and gives any maximum of the density on a bond between two like atoms of a non-metal or metalloid to those atoms.", "The values leave out spin–orbit coupling.", "The remaining notes are on the crystal's structure and ground state.", "Without spin–orbit coupling, the gap in r²SCAN+rVV10 of a halide of Tl or Pb is typically about 10% too narrow.", "With spin–orbit coupling a gap in r²SCAN+rVV10 is usually too narrow, so it needn't be nearer the real one than the gap without."], "structure": {"cell": {"a": 3.846, "b": 17.922, "c": 13.152}, "sites": [["Li", "4a", 0, 0.0601, 0], ["Tl", "4a", 0, 0.3673, 0.1404], ["Tl", "4a", 0, 0.396, 0.7699], ["Mg", "4a", 0, 0.2911, 0.4285], ["Cl", "4a", 0, -0.0008, 0.1521], ["Cl", "4a", 0, 0.155, 0.4507], ["Cl", "4a", 0, 0.1897, 0.0571], ["Cl", "4a", 0, 0.2196, 0.8033], ["Cl", "4a", 0, 0.4317, 0.4005]], "relaxed_in": "r²SCAN+rVV10", "starting_structure": "a calculated one from the Alexandria database"}, "values": {"mean_charges_e": {"Li": 0.9, "Tl": 0.75, "Mg": 1.74, "Cl": -0.83}, "charges_of_unlike_sites_e": {"Cl1": -0.76, "Cl2": -0.79, "Cl3": -0.87, "Cl4": -0.84, "Cl5": -0.88}, "mean_basin_volumes_Å3": {"Li": 3.6, "Tl": 29.7, "Mg": 5.7, "Cl": 31.6}}, "ground_state": {"method": "r²SCAN+rVV10", "program": "our DFT code", "energy_above_hull_meV_per_atom": 29, "magnetic_order": "none"}, "run_times": {"this_property": ["Our DFT code, r²SCAN+rVV10 single point with Bader charges (18 atoms, 120 k-points): 14 s on 16 vCPUs (Intel Xeon)."]}}